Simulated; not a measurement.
{"formula": "Ce2Fe12Co5", "space_group": "R-3m", "property": "electric field gradients and quadrupole couplings", "method": {"name": "r²SCAN", "program": "dft", "known_error": "In our tests on 74 crystals, none a known magnet or with a U, 83 quadrupole couplings lay typically 10% from the measured ones, but small ones can be far off, and in four salts with nearly degenerate d orbitals Fe's Mössbauer splittings were mostly 1.6 to 3 times too large."}, "notes": ["The gradients are for atoms at rest. Vzz is the tensor's principal value of largest size. A coupling is the size of eQVzz/h, for the isotope's tabulated quadrupole moment Q (Stone, IAEA, INDC(NDS)-0833, 2021). A site's number counts its element's sites in the structure's order.", "Spin–orbit coupling is left out, which can move the gradients at and beside Ce. In our tests it moved some heavy elements' by next to nothing, and Bi's in Bi₂Se₃ by over half.", "The gradients are those of the magnetic state, whose order, uneven filling of the orbitals or slight distortion can give a site a gradient or an asymmetry that the structure's symmetry forbids. Where it makes a site's atoms differ, the largest is given. An NQR line leaves out the hyperfine field of that order, which would split it.", "The remaining notes are on the crystal's structure and ground state.", "r²SCAN leaves the 4f electron of trivalent Ce at the Fermi level, which can make an insulator a metal. A partly filled 4f shell has several states in r²SCAN, and a calculation can end in one that is up to 0.1 eV per atom above the lowest. r²SCAN puts the magnetic metals Cr, Fe and Co too low in energy beside many of their compounds, so one that has been made can seem unstable, most of all where that element is among its competing phases.", "r²SCAN can give a metal moments that are too large, or that the real one lacks, and can choose the wrong order."], "caution": "Some of these results are doubtful; see the notes after them.", "structure": {"cell": {"a": 8.492, "c": 12.457}, "sites": [["Ce", "6c", 0, 0, 0.3478], ["Fe", "18f", 0.293, 0, 0], ["Fe", "18h", 0.1622, 0.8378, 0.1741], ["Co", "6c", 0, 0, 0.0922], ["Co", "9d", 0.5, 0, 0.5]], "relaxed_in": "r²SCAN", "starting_structure": "a calculated one from the Materials Project"}, "values": {"sites": {"Ce": {"Vzz_1e21_V_per_m2": null}, "Fe1": {"Vzz_1e21_V_per_m2": 4.96, "asymmetry": 0.87}, "Fe2": {"Vzz_1e21_V_per_m2": -5.6, "asymmetry": 0.46}, "Co1": {"Vzz_1e21_V_per_m2": 1.97, "asymmetry": 0.0, "Vzz_axis": "along c (towards a neighbouring Co)", "isotope": "59Co", "quadrupole_coupling_size_MHz": 20.0, "highest_NQR_line_MHz": 4.28}, "Co2": {"Vzz_1e21_V_per_m2": 5.36, "asymmetry": 0.88, "Vzz_axis": "at 61° to its shortest bond (to Fe)", "isotope": "59Co", "quadrupole_coupling_size_MHz": 54.4, "highest_NQR_line_MHz": 10.7}}}, "ground_state": {"method": "r²SCAN", "program": "dft", "energy_above_hull_meV_per_atom": 125, "magnetic_order": "ferrimagnetic"}, "notes_on_the_results": {"notes": ["In 10²¹ V/m², Vzz comes out as +1.42 (asymmetry 0.00) at Ce. That isn't given as a value, since the f shell may be partly filled, and this calculation can't be relied on for which of its orbitals are filled.", "By Löwdin's projections, Co1's d orbitals hold 7.74 electrons, and dxy + dx²−y² − (dxz + dyz)/2 − dz² is −0.01, with z along the axis of Vzz; Co2's d orbitals hold 7.81 electrons, and dxy + dx²−y² − (dxz + dyz)/2 − dz² is +0.04, with z along the axis of Vzz. These counts move charge from anions to cations, so they compare only between sites with like neighbours, and to about 0.03 electron. A positive imbalance makes Vzz more positive, but uneven p orbitals, which aren't counted, often outweigh it.", "At Fe1 and Fe2, a coarser mesh of k-points may change the gradient by up to a quarter, or by 0.04 × 10²¹ V/m² where it is small.", "Where the asymmetry is near 1, Vzz's sign and axis say little."]}, "run_times": {"this_property": ["r²SCAN single point with electric field gradients, 2 runs (19 atoms, spin-polarised): 82 s (400 k-points) and 2.5 min (864 k-points) on 16 vCPUs (AMD EPYC).", "r²SCAN single point (19 atoms, 400 k-points, spin-polarised): 1.7 min on 16 vCPUs (AMD EPYC).", "Together these used 90 vCPU-minutes."]}}